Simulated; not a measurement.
{"formula": "Hf3NiPd2Al3", "space_group": "P-62m", "property": "relaxed structure and formation energy", "method": {"name": "r²SCAN", "program": "dft", "known_error": "On alloys and other crystals with few anions or none in our tests, it missed measured formation enthalpies by 0.05 eV per atom and volumes by 1.5% on average. Its competing phases and elements may have used any of our builds. Put on one zero, their energies agreed within 0.13 meV per atom in nine of ten, but about one magnetic run in fifty ended in another state."}, "notes": ["A learned potential took the relaxation's first steps, and DFT finished it. No distortion of lower symmetry was looked for, except any that an order of spins or orbitals brings, so the crystal may be unstable against one.", "The values with spin–orbit coupling rest on a further run, with no atom moved. All the others leave it out.", "The hull is built from a list of measured and predicted phases of these elements, in the same method. Most of those were relaxed by a learned potential and then loosely by DFT, which in a few left the potential's cell as it was.", "In our tests the cohesive energies of 22 transition metals missed by 0.4 eV per atom on average, and a compound carries its elements' errors in proportion.", "The states at the Fermi level are averaged over about 0.1 eV.", "Our list of phases has no other structure of this formula, so none was compared."], "structure": {"cell": {"a": 7.07, "c": 3.469}, "sites": [["Hf", "3f", 0.3966, 0, 0], ["Ni", "1a", 0, 0, 0], ["Pd", "2d", "1/3", "2/3", 0.5], ["Al", "3g", 0.755, 0, 0.5]], "relaxed_in": "r²SCAN", "before_relaxation": {"source": "a calculated one from the Open Quantum Materials Database", "space_group": "P-62m", "cell": {"a": 7.121, "c": 3.465}, "sites": [["Hf", "3f", 0.393, 0, 0], ["Ni", "1a", 0, 0, 0], ["Pd", "2d", "1/3", "2/3", 0.5], ["Al", "3g", 0.7514, 0, 0.5]]}}, "values": {"formation_energy_eV_per_atom": -0.734, "energy_above_hull_meV_per_atom": 4, "cohesive_energy_eV_per_atom": 5.48, "band_gap_eV": 0.0, "states_at_fermi_level_per_eV_per_atom": 0.25, "unenhanced_sommerfeld_coefficient_mJ_per_K2_per_mol_of_atoms": 0.58, "density_g_per_cm3": 9.82, "volume_Å3_per_atom": 16.69, "magnetic_order": "none", "formation_energy_with_spin_orbit_eV_per_atom": -0.735, "band_gap_with_spin_orbit_eV": 0.0, "states_at_fermi_level_with_spin_orbit_per_eV_per_atom": 0.25, "dimensions_of_bonding": 3, "is_polar": false, "nearest_neighbours_Å": {"Ni–Al": 2.45, "Pd–Al": 2.72, "Hf–Pd": 2.78}, "neighbours": {"Hf": "4 Pd at 2.78 Å, 1 Ni at 2.80 Å, 6 Al (4 at 3.00 and 2 at 3.07 Å) and 2 Hf at 3.47 Å", "Ni": "6 Al at 2.45 Å and 3 Hf at 2.80 Å", "Pd": "3 Al at 2.72 Å and 6 Hf at 2.78 Å", "Al": "2 Ni at 2.45 Å (90° apart), 2 Pd at 2.72 Å, 2 Al at 3.00 Å and 6 Hf (4 at 3.00 and 2 at 3.07 Å)"}, "shortest_distances_of_other_pairs_Å": {"Ni–Ni": 3.47, "Pd–Pd": 3.47}, "lowest_mixture_of_other_formulas": [{"formula": "HfPdAl", "space_group": "P-62c", "share_of_atoms": 0.667, "formation_energy_eV_per_atom": -0.77, "structure_is_by_analogy": true}, {"formula": "HfNiAl", "space_group": "P-62m", "share_of_atoms": 0.333, "formation_energy_eV_per_atom": -0.674, "structure_is_from": "the Materials Project"}], "energy_above_that_mixture_meV_per_atom": 4}, "notes_on_the_results": {"notes": ["The formation energy is relative to hcp Hf, ferromagnetic fcc Ni, fcc Pd (ferromagnetic in r²SCAN, unlike the real metal; the moments lower that metal by about 10 meV per Pd atom) and fcc Al.", "The relaxed crystal is itself among the listed phases, one from OQMD.", "No lower state came from starting with parallel spins."]}, "run_times": {"relaxation_and_ground_state": ["The learned potential PET-OMat, first guess at the structure, which DFT may not use (9 atoms): 8 s on 4 vCPUs (AMD EPYC).", "r²SCAN single point, 5 runs (9 atoms): from 12 s (250 k-points, light settings) to 23 s (686 k-points) on 4 vCPUs (AMD EPYC), summing to 94 s.", "r²SCAN relaxation (9 atoms, 297 k-points, 5 steps): 21 s on 4 vCPUs (AMD EPYC).", "r²SCAN single point with band energies (9 atoms, 396 k-points, bands at 158 k-points): 13 s on 16 vCPUs (AMD EPYC).", "r²SCAN single point with density of states (9 atoms, 144 k-points, 1,152-point k-mesh for the density of states): 21 s on 4 vCPUs (AMD EPYC).", "r²SCAN+SOC single point with density of states (9 atoms, 144 k-points, 1,152-point k-mesh for the density of states): 27 s on 16 vCPUs (AMD EPYC).", "Together these used 20 vCPU-minutes."]}}